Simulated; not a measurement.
{"formula": "HgRhTeO6", "space_group": "C2/c", "property": "refractive index and optical absorption", "method": {"name": "r²SCAN by independent particles, moved to HSE06's gap, without excitons, local fields, phonons or spin–orbit coupling", "program": "dft", "known_error": "Our tests don't cover a spectrum that fails its checks."}, "notes": ["Optical spectrum by independent particles, in the DFT code with r²SCAN, without excitons, local fields, phonons or spin–orbit coupling. Every transition is moved up by 1.33 eV, which makes the least direct gap 1.46 eV, as in HSE06. That is also its band gap.", "Coordinates of k are in the reciprocal axes of the conventional cell.", "The remaining notes are on the crystal's structure and ground state.", "The magnetic orders were compared without spin–orbit coupling, which is strong on Rh, and can change which is lowest.", "r²SCAN can choose the wrong magnetic order, or give one to a crystal that really has none."], "caution": "Some of these results are doubtful; see the notes after them.", "values": {"refractive_index_at_589_nm": null, "onset_of_direct_absorption_at_1_per_μm_eV": null}, "structure": {"cell": {"a": 5.242, "b": 8.961, "c": 9.835, "beta": 90.13}, "sites": [["Hg", "4a", 0, 0, 0], ["Rh", "4e", 0, 0.3394, 0.25], ["Te", "4e", 0, 0.6769, 0.25], ["O", "8f", 0.1326, 0.4864, 0.6431], ["O", "8f", 0.1784, 0.1771, 0.6393], ["O", "8f", 0.1879, 0.1973, 0.1401]], "relaxed_in": "r²SCAN", "starting_structure": "a calculated one from the Alexandria database"}, "ground_state": {"method": "r²SCAN", "program": "dft", "energy_above_hull_meV_per_atom": 30, "magnetic_order": "ferromagnetic"}, "notes_on_the_results": {"notes": ["The unshifted direct gap is under 0.15 eV. The dipoles grow as one over that gap, and a shift doesn't shrink them, so the absorption near the edge can be far too high. So none of the figures in these notes is given as a value.", "The transition across r²SCAN's least direct gap, at a point near k = (0, 0.39, 0.04), is forbidden or nearly so: its Kane energy 2|p|²/m is under 0.01 eV. No transition at that point up to 3.0 eV higher has a mean Kane energy of 1 eV. But absorption is strong just above that gap, from transitions at other k-points, so this one doesn't describe the edge, which is given no Kane energy.", "Averaged over polarisations, absorption reaches 1 per μm (10⁴ cm⁻¹) at 1.50 eV, which is 0.04 eV above the band gap of 1.46 eV, and 10 per μm at 1.56 eV. At 589 nm (2.10 eV) it is 23 per μm.", "Some polarisation reaches 1 per μm at 1.47 eV, and at 1.56 eV all of them do, a spread of 0.09 eV. The first polarisation lies at 35° from a and the last at 34° from c, 89° apart.", "Up to 8 eV, the mean ε₂, smoothed by 0.1 eV, has peaks of 11 at 1.7 eV and 6.5 at 7.0 eV.", "With the ions held, the mean permittivity is 7.69 in the static limit, for a long-wave index of 2.77 and a birefringence of 0.457. At 589 nm the mean refractive index is 1.96 (1.34 at 14° from a, 1.64 at 14° from c and 2.69 along b), with a birefringence of 1.350. That photon's energy lies above the direct gap, so the index there is the real part of a complex one, and can change fast with the wavelength. The mean index doesn't rise from 656 nm to 486, where it is 2.84 and 1.79, so it has no Abbe number.", "Sunlight (AM1.5G) offers 30.4 mA/cm² above the band gap of 1.46 eV, of which a film 500 nm thick on a mirror, with no reflection at its front, absorbs 28.0. With only the radiative loss of a perfect absorber with that gap, the film's efficiency would be 30.0%.", "The shift exceeds the gap that it corrects, so the strength of the absorption near the edge is uncertain. In a magnet one shift for all transitions is crude, and those within an ion's own shell, which colour many such crystals, are missing. If p, d or f levels of Hg and Te form a band edge, spin–orbit coupling mixes them, which can brighten a weak or forbidden transition, though not one that parity forbids, and can shrink the spread between polarisations.", "HSE06 can hold up moments and open a false gap in a compound of a 4d or 5d metal that is really a metal, as many ruthenates and molybdates are.", "The remaining notes are on the crystal's structure and ground state.", "The crystal's relaxation began in space group P-31c with 18 atoms in the primitive cell, and didn't keep that symmetry.", "Without a U, the gap in r²SCAN of a compound with moments on an open d shell can be several times too narrow."]}, "run_times": {"this_property": ["HSE06 single point with band energies (18 atoms, 32 k-points, bands at 9 k-points, spin-polarised): 1.9 min on 16 vCPUs (Intel Xeon).", "r²SCAN single point with independent-particle optics (18 atoms, 180 k-points, 152 bands, k·p interpolation between the k-points, spin-polarised): 49 s on 16 vCPUs (AMD EPYC).", "r²SCAN single point with independent-particle optics (18 atoms, 180 k-points, 1 k-point for the optics, 31 empty bands, spin-polarised): 57 s on 16 vCPUs (Intel Xeon).", "Together these used 59 vCPU-minutes."]}}